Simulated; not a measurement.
{"formula": "CaZr3Rh4", "space_group": "R-3m", "property": "plasma frequency and Fermi velocity", "method": {"name": "r²SCAN", "program": "The DFT code and BoltzTraP2 26.3.1", "known_error": "In our tests on 28 metals, its plasma frequencies missed the measured ones by 13% in the median and were mostly too high, most of all in the magnets Fe and FeSn, at 1.7 and 2.6 times the measured."}, "notes": ["BoltzTraP2 interpolated the bands from 1030 irreducible k-points. The sums over the Fermi surface are at 300 K, without spin–orbit coupling. The plasma frequency is Drude's, unscreened. All electrons are taken to have one mean free path λ, which isn't calculated. Correlations that make electrons heavier are left out."], "structure": {"cell": {"a": 4.649, "c": 23.433}, "sites": [["Ca", "3a", 0, 0, 0], ["Zr", "3b", 0, 0, 0.5], ["Zr", "6c", 0, 0, 0.2507], ["Rh", "6c", 0, 0, 0.1322], ["Rh", "6c", 0, 0, 0.3867]], "relaxed_in": "r²SCAN", "starting_structure": "a calculated one from the Alexandria database"}, "values": {"plasma_frequency_eV": 4.45, "rms_fermi_velocity_1e5_m_per_s": 4.72, "resistivity_times_mean_free_path_1e-16_ohm_m2": 12.2, "lowest_plasma_frequency_eV": 4.05, "highest_plasma_frequency_eV": 4.64, "resistivity_times_mean_free_path_along_best_axis_1e-16_ohm_m2": 11.4, "resistivity_times_mean_free_path_along_worst_axis_1e-16_ohm_m2": 14.3}, "ground_state": {"method": "r²SCAN", "program": "dft", "energy_above_hull_meV_per_atom": 61, "magnetic_order": "none"}, "notes_on_the_results": {"notes": ["The plasma frequency is 4.64 eV in the ab plane and 4.05 along c, with a root mean square of 4.45. On their own k-mesh, these sums have 0.62 states per eV and atom at the Fermi level.", "The resistivity times λ is 11.4 × 10⁻¹⁶ Ω m² in the ab plane and 14.3 along c, with a harmonic mean of 12.2."]}, "run_times": {"this_property": ["r²SCAN single point with band energies, 2 runs (8 atoms, 338 k-points): 11 s (bands at 58 k-points) and 16 s (bands at 144 k-points) on 4 vCPUs (AMD EPYC).", "r²SCAN single point with band energies, 5 runs (8 atoms, 338 k-points): from 12 s to 18 s (both of those: bands at 320 k-points) on 16 vCPUs (AMD EPYC), summing to 72 s.", "BoltzTraP2, band interpolation and Boltzmann transport, 4 runs (8 atoms, 5 bands): from 3 s (58 irreducible k-points) to 8 s (1,030 irreducible k-points) on 4 vCPUs (AMD EPYC), summing to 20 s.", "Together these used 22 vCPU-minutes."]}}